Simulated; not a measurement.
{"material": "Cu₃Au(111) on Si-ended W₅Si₃(110) (W₅Si₃ structure)", "family": "metal films on silicides and a germanide", "design": {"metal": "Cu3Au(111)", "substrate": "W5Si3(110):Si"}, "interface": "Cu₃Au(111) on Si-ended W₅Si₃(110) (W₅Si₃ structure)", "metal_structure": "L1₂", "model": "A clean film on a clean face, at 0 K. It is strained to a common cell with at least six of its atoms to a layer, and never to a smaller one or a multiple of that, even where the two lattices match, so it usually meets the face at many different sites. The work of adhesion is the work to part them, or twice the metal's surface energy if that is less. The contact angle follows from it by the Young–Dupré equation.", "method": "r²SCAN+rVV10 with PAW at 450 eV, in the DFT code. The learned potential PET-MAD searched for the face's reconstruction and the film's placing, and DFT relaxed the lowest that it found, with the ceramic's lower half held and the film's outer layers rigid. There is no dipole correction. Each material's crystal and surface energy, and an insulator's band edges, were calculated once beforehand, and aren't among this design's timed runs.", "check_against_measurements": {"summary": "No measurement of wetting was found for these crystals, so the values are unchecked. On insulating oxides and halides, the same method's changes were 0.73 J/m² off, against 0.84 for predicting none.", "properties": {}}, "known_limit": "The work to part is the strained film's, while the metal's surface energy is the unstrained one. The contact angle, the cap on the work of adhesion and any interface energy therefore mix the two, and may be biased where the strain changes the film's area by over 5%, as it does in this cell. The size of that bias wasn't calculated.", "warnings": ["This face's ending names its highest atoms, or an ionic crystal's highest cation, which needn't make up its whole outer plane.", "The film is perfectly ordered, and none of its elements is let gather at a face. Its contact angle is only formal."], "work_of_adhesion_J_per_m2": 2.73, "work_to_part_J_per_m2": 2.73, "work_to_part_before_sides_relax_J_per_m2": 3.2, "work_to_part_by_PET_MAD_J_per_m2": 1.94, "given_back_as_sides_relax_J_per_m2": {"film": 0.44, "ceramic": 0.03}, "contact_angle_degrees": 47, "metal_surface_energy_J_per_m2": 1.63, "ceramic_surface_energy_mean_of_both_faces_J_per_m2": 2.75, "first_layer_above_highest_ceramic_atom_angstrom": 1.61, "first_layer_to_nearest_ceramic_atom": {"Au–W": {"least_angstrom": 3.01, "mean_angstrom": 3.3, "film_atoms": 6, "film_atoms_near_the_least": 4, "near_means_within_angstrom": 0.35}, "Au–Si": {"least_angstrom": 2.45, "mean_angstrom": 2.55, "film_atoms": 6, "film_atoms_near_the_least": 6, "near_means_within_angstrom": 0.35}, "Cu–W": {"least_angstrom": 2.67, "mean_angstrom": 3.13, "film_atoms": 18, "film_atoms_near_the_least": 12, "near_means_within_angstrom": 0.35}, "Cu–Si": {"least_angstrom": 2.29, "mean_angstrom": 2.39, "film_atoms": 18, "film_atoms_near_the_least": 18, "near_means_within_angstrom": 0.35}}, "in_the_top_angstrom_of_a_cell_of_the_bare_face": "3 Si", "area_angstrom2": 133.9, "film_principal_strains": [-0.0055, -0.0618], "angle_as_laid_between_film_shortest_in_plane_bond_and_face_shortest_repeat_degrees": 0.0, "k_mesh": [5, 1, 1], "crystals": ["W₅Si₃ is indexed in I4/mcm, with a = 9.601 Å, c = 4.930 Å, as DFT relaxed it. It started from the Materials Project's entry mp-31219, which PET-MAD relaxed first.", "Cu₃Au is indexed in Pm-3m, with a = 3.716 Å, as DFT relaxed it. It started from the Crystallography Open Database's entry 9013496, which PET-MAD relaxed first."], "structure_relaxed_by_PET_MAD": {"cell_angstrom": [[1.683, 4.634, 0.0], [-25.524, 9.269, 0.0], [0.0, 0.0, 32.081]], "elements": ["W", "W", "W", "W", "W", "W", "W", "W", "Si", "Si", "Si", "Si", "W", "W", "W", "W", "W", "W", "W", "W", "Si", "Si", "Si", "Si", "Si", "Si", "Si", "Si", "W", "W", "W", "W", "W", "W", "W", "W", "W", "W", "W", "W", "W", "W", "W", "W", "Si", "Si", "Si", "Si", "W", "W", "W", "W", "W", "W", "W", "W", "Si", "Si", "Si", "Si", "Si", "Si", "Si", "Si", "W", "W", "W", "W", "W", "W", "W", "W", "Si", "Si", "Si", "Si", "W", "W", "W", "W", "W", "W", "W", "W", "Si", "Si", "Si", "Si", "Si", "Si", "Si", "Si", "W", "W", "W", "W", "W", "W", "W", "W", "W", "W", "W", "W", "W", "W", "W", "W", "Si", "Si", "Si", "Si", "W", "W", "W", "W", "W", "W", "W", "W", "Si", "Si", "Si", "Si", "Si", "Si", "Si", "Si", "Cu", "Cu", "Cu", "Cu", "Cu", "Cu", "Cu", "Cu", "Cu", "Cu", "Cu", "Cu", "Cu", "Cu", "Cu", "Cu", "Cu", "Cu", "Au", "Au", "Au", "Au", "Au", "Au", "Cu", "Cu", "Cu", "Cu", "Cu", "Cu", "Cu", "Cu", "Cu", "Cu", "Cu", "Cu", "Cu", "Cu", "Cu", "Cu", "Cu", "Cu", "Au", "Au", "Au", "Au", "Au", "Au", "Cu", "Cu", "Cu", "Cu", "Cu", "Cu", "Cu", "Cu", "Cu", "Cu", "Cu", "Cu", "Cu", "Cu", "Cu", "Cu", "Cu", "Cu", "Au", "Au", "Au", "Au", "Au", "Au", "Cu", "Cu", "Cu", "Cu", "Cu", "Cu", "Cu", "Cu", "Cu", "Cu", "Cu", "Cu", "Cu", "Cu", "Cu", "Cu", "Cu", "Cu", "Au", "Au", "Au", "Au", "Au", "Au"], "positions_angstrom": [[-3.563, 3.916, 5.769], [-9.102, 8.55, 5.769], [-16.325, 8.55, 5.769], [-21.864, 13.184, 5.769], [-1.138, 3.035, 5.77], [-6.678, 7.67, 5.77], [-13.9, 7.67, 5.77], [-19.44, 12.304, 5.77], [-1.508, 5.792, 5.5], [-8.73, 5.792, 5.5], [-14.27, 10.426, 5.5], [-21.492, 10.426, 5.5], [0.759, 4.969, 6.568], [-6.464, 4.969, 6.568], [-12.003, 9.603, 6.568], [-19.226, 9.603, 6.568], [-3.773, 6.614, 6.569], [-10.995, 6.614, 6.569], [-16.535, 11.249, 6.569], [-23.757, 11.249, 6.569], [-4.51, 4.259, 7.984], [-10.05, 8.893, 7.984], [-17.272, 8.893, 7.984], [-22.812, 13.528, 7.984], [-0.186, 2.692, 7.984], [-7.409, 2.692, 7.984], [-12.948, 7.326, 7.984], [-20.171, 7.326, 7.984], [-2.771, 2.309, 7.965], [-8.311, 6.944, 7.965], [-15.533, 6.944, 7.965], [-21.073, 11.578, 7.965], [-1.925, 4.643, 7.967], [-9.147, 4.643, 7.967], [-14.687, 9.278, 7.967], [-21.909, 9.278, 7.967], [-3.745, 6.605, 9.3], [-10.968, 6.605, 9.3], [-16.507, 11.24, 9.3], [-23.73, 11.24, 9.3], [-0.952, 0.346, 9.299], [-6.492, 4.98, 9.299], [-13.714, 4.98, 9.299], [-19.254, 9.615, 9.299], [-3.19, 1.16, 10.248], [-8.729, 5.794, 10.248], [-15.952, 5.794, 10.248], [-21.491, 10.428, 10.248], [-1.062, 3.008, 10.334], [-8.284, 3.008, 10.334], [-13.824, 7.643, 10.334], [-21.046, 7.643, 10.334], [-3.636, 3.943, 10.335], [-9.176, 8.577, 10.335], [-16.398, 8.577, 10.335], [-21.938, 13.212, 10.335], [1.262, 3.476, 11.352], [-5.96, 3.476, 11.352], [-11.5, 8.11, 11.352], [-18.722, 8.11, 11.352], [0.421, 1.159, 11.352], [-5.119, 5.793, 11.352], [-12.341, 5.793, 11.352], [-17.881, 10.427, 11.352], [-2.791, 6.263, 12.372], [-10.011, 6.253, 12.37], [-15.552, 10.9, 12.366], [-22.774, 10.887, 12.367], [-1.903, 0.696, 12.371], [-7.447, 5.322, 12.375], [-14.664, 5.333, 12.365], [-20.208, 9.958, 12.371], [-2.353, 3.471, 12.474], [-9.571, 3.472, 12.48], [-15.112, 8.112, 12.468], [-22.336, 8.101, 12.476], [-0.097, 2.66, 13.387], [-5.637, 7.291, 13.388], [-12.856, 7.298, 13.381], [-18.401, 11.925, 13.385], [-4.604, 4.295, 13.394], [-11.82, 4.291, 13.382], [-17.364, 8.934, 13.39], [-24.585, 8.924, 13.386], [-3.66, 6.574, 14.777], [-10.88, 6.558, 14.768], [-16.419, 11.222, 14.763], [-23.638, 11.191, 14.762], [0.641, 5.011, 14.769], [-6.592, 5.001, 14.778], [-12.112, 9.657, 14.757], [-19.35, 9.633, 14.77], [-1.928, 4.64, 14.755], [-9.157, 4.621, 14.79], [-14.688, 9.282, 14.747], [-21.909, 9.252, 14.774], [-2.767, 2.326, 14.777], [-8.311, 6.945, 14.773], [-15.528, 6.972, 14.764], [-21.072, 11.579, 14.773], [-4.562, 4.286, 16.118], [-10.089, 8.88, 16.107], [-17.315, 8.945, 16.113], [-22.85, 13.52, 16.103], [-0.126, 2.676, 16.111], [-5.709, 7.3, 16.12], [-12.889, 7.34, 16.104], [-18.46, 11.916, 16.128], [-2.307, 3.551, 17.168], [-7.906, 8.086, 17.258], [-15.086, 8.186, 17.172], [-20.66, 12.712, 17.227], [-1.899, 0.722, 17.142], [-7.477, 5.324, 17.159], [-14.657, 5.38, 17.11], [-20.232, 9.949, 17.147], [-2.769, 6.296, 17.151], [-9.999, 6.26, 17.148], [-15.53, 10.935, 17.12], [-22.76, 10.831, 17.13], [0.446, 1.114, 18.118], [-5.126, 5.781, 18.15], [-12.318, 5.768, 18.073], [-17.866, 10.412, 18.207], [-24.228, 12.703, 18.128], [-6.0, 3.457, 18.137], [-11.517, 8.117, 18.177], [-18.75, 8.107, 18.092], [-17.728, 14.085, 19.87], [-40.158, 18.844, 19.218], [-26.631, 16.556, 19.243], [-22.96, 13.199, 20.094], [-34.881, 20.139, 19.953], [-31.478, 16.287, 19.999], [-20.286, 13.742, 19.383], [-42.38, 18.647, 20.187], [-28.932, 16.345, 20.037], [-25.467, 12.638, 20.093], [-37.513, 19.367, 19.881], [-33.942, 15.985, 19.362], [-18.706, 11.844, 20.095], [-39.212, 21.09, 19.248], [-27.268, 14.181, 19.297], [-22.047, 15.507, 19.964], [-35.655, 17.772, 20.088], [-30.585, 18.65, 19.955], [-21.174, 11.428, 19.602], [-41.609, 20.992, 20.097], [-29.637, 14.006, 20.18], [-24.837, 15.032, 20.127], [-38.573, 17.159, 20.218], [-33.114, 18.308, 19.701], [-20.175, 12.048, 22.129], [-40.607, 22.031, 22.31], [-28.694, 15.112, 22.311], [-23.571, 15.911, 22.254], [-37.205, 18.178, 22.251], [-32.064, 19.007, 22.108], [-22.637, 11.686, 22.15], [-17.587, 12.457, 22.244], [-31.226, 14.779, 22.22], [-26.135, 15.5, 22.284], [-39.755, 17.818, 22.34], [-34.567, 18.596, 22.163], [-19.302, 14.347, 21.852], [-41.424, 19.732, 22.313], [-27.835, 17.399, 22.334], [-24.42, 13.596, 22.301], [-36.333, 20.454, 22.29], [-32.931, 16.697, 21.998], [-21.804, 14.018, 22.208], [-18.459, 10.142, 22.223], [-30.372, 17.091, 22.214], [-27.022, 13.201, 22.008], [-38.913, 20.132, 21.926], [-35.441, 16.279, 22.204], [-20.695, 14.851, 24.436], [-42.806, 20.258, 24.436], [-29.203, 17.941, 24.436], [-25.79, 14.079, 24.436], [-37.711, 21.03, 24.436], [-34.298, 17.168, 24.436], [-19.83, 10.603, 24.436], [-40.258, 20.644, 24.436], [-28.338, 13.693, 24.436], [-23.242, 14.465, 24.436], [-36.846, 16.782, 24.436], [-31.75, 17.555, 24.436], [-21.536, 12.534, 24.436], [-41.964, 22.575, 24.436], [-30.044, 15.624, 24.436], [-24.949, 16.396, 24.436], [-38.552, 18.713, 24.436], [-33.457, 19.486, 24.436], [-18.988, 12.92, 24.436], [-41.1, 18.327, 24.436], [-27.496, 16.01, 24.436], [-24.084, 12.148, 24.436], [-36.004, 19.099, 24.436], [-32.592, 15.238, 24.436], [-17.859, 13.821, 26.581], [-39.97, 19.228, 26.581], [-26.367, 16.911, 26.581], [-22.954, 13.049, 26.581], [-34.875, 20.0, 26.581], [-31.462, 16.139, 26.581], [-20.406, 13.435, 26.581], [-42.518, 18.842, 26.581], [-28.914, 16.525, 26.581], [-25.502, 12.663, 26.581], [-37.422, 19.614, 26.581], [-34.01, 15.752, 26.581], [-18.7, 11.504, 26.581], [-39.128, 21.545, 26.581], [-27.208, 14.594, 26.581], [-22.113, 15.366, 26.581], [-35.716, 17.683, 26.581], [-30.621, 18.456, 26.581], [-21.248, 11.118, 26.581], [-41.676, 21.159, 26.581], [-29.756, 14.208, 26.581], [-24.66, 14.98, 26.581], [-38.264, 17.297, 26.581], [-33.168, 18.07, 26.581]]}, "structure_relaxed_by_DFT": {"cell_angstrom": [[1.683, 4.634, 0.0], [-25.524, 9.269, 0.0], [0.0, 0.0, 32.081]], "elements": ["W", "W", "W", "W", "W", "W", "W", "W", "Si", "Si", "Si", "Si", "W", "W", "W", "W", "W", "W", "W", "W", "Si", "Si", "Si", "Si", "Si", "Si", "Si", "Si", "W", "W", "W", "W", "W", "W", "W", "W", "W", "W", "W", "W", "W", "W", "W", "W", "Si", "Si", "Si", "Si", "W", "W", "W", "W", "W", "W", "W", "W", "Si", "Si", "Si", "Si", "Si", "Si", "Si", "Si", "W", "W", "W", "W", "W", "W", "W", "W", "Si", "Si", "Si", "Si", "W", "W", "W", "W", "W", "W", "W", "W", "Si", "Si", "Si", "Si", "Si", "Si", "Si", "Si", "W", "W", "W", "W", "W", "W", "W", "W", "W", "W", "W", "W", "W", "W", "W", "W", "Si", "Si", "Si", "Si", "W", "W", "W", "W", "W", "W", "W", "W", "Si", "Si", "Si", "Si", "Si", "Si", "Si", "Si", "Cu", "Cu", "Cu", "Cu", "Cu", "Cu", "Cu", "Cu", "Cu", "Cu", "Cu", "Cu", "Cu", "Cu", "Cu", "Cu", "Cu", "Cu", "Au", "Au", "Au", "Au", "Au", "Au", "Cu", "Cu", "Cu", "Cu", "Cu", "Cu", "Cu", "Cu", "Cu", "Cu", "Cu", "Cu", "Cu", "Cu", "Cu", "Cu", "Cu", "Cu", "Au", "Au", "Au", "Au", "Au", "Au", "Cu", "Cu", "Cu", "Cu", "Cu", "Cu", "Cu", "Cu", "Cu", "Cu", "Cu", "Cu", "Cu", "Cu", "Cu", "Cu", "Cu", "Cu", "Au", "Au", "Au", "Au", "Au", "Au", "Cu", "Cu", "Cu", "Cu", "Cu", "Cu", "Cu", "Cu", "Cu", "Cu", "Cu", "Cu", "Cu", "Cu", "Cu", "Cu", "Cu", "Cu", "Au", "Au", "Au", "Au", "Au", "Au"], "positions_angstrom": [[-3.563, 3.916, 5.769], [-9.102, 8.55, 5.769], [-16.325, 8.55, 5.769], [-21.864, 13.184, 5.769], [-1.138, 3.035, 5.77], [-6.678, 7.67, 5.77], [-13.9, 7.67, 5.77], [-19.44, 12.304, 5.77], [-1.508, 5.792, 5.5], [-8.73, 5.792, 5.5], [-14.27, 10.426, 5.5], [-21.492, 10.426, 5.5], [0.759, 4.969, 6.568], [-6.464, 4.969, 6.568], [-12.003, 9.603, 6.568], [-19.226, 9.603, 6.568], [-3.773, 6.614, 6.569], [-10.995, 6.614, 6.569], [-16.535, 11.249, 6.569], [-23.757, 11.249, 6.569], [-4.51, 4.259, 7.984], [-10.05, 8.893, 7.984], [-17.272, 8.893, 7.984], [-22.812, 13.528, 7.984], [-0.186, 2.692, 7.984], [-7.409, 2.692, 7.984], [-12.948, 7.326, 7.984], [-20.171, 7.326, 7.984], [-2.771, 2.309, 7.965], [-8.311, 6.944, 7.965], [-15.533, 6.944, 7.965], [-21.073, 11.578, 7.965], [-1.925, 4.643, 7.967], [-9.147, 4.643, 7.967], [-14.687, 9.278, 7.967], [-21.909, 9.278, 7.967], [-3.745, 6.605, 9.3], [-10.968, 6.605, 9.3], [-16.507, 11.24, 9.3], [-23.73, 11.24, 9.3], [-0.952, 0.346, 9.299], [-6.492, 4.98, 9.299], [-13.714, 4.98, 9.299], [-19.254, 9.615, 9.299], [-3.19, 1.16, 10.248], [-8.729, 5.794, 10.248], [-15.952, 5.794, 10.248], [-21.491, 10.428, 10.248], [-1.062, 3.008, 10.334], [-8.284, 3.008, 10.334], [-13.824, 7.643, 10.334], [-21.046, 7.643, 10.334], [-3.636, 3.943, 10.335], [-9.176, 8.577, 10.335], [-16.398, 8.577, 10.335], [-21.938, 13.212, 10.335], [1.262, 3.476, 11.352], [-5.96, 3.476, 11.352], [-11.5, 8.11, 11.352], [-18.722, 8.11, 11.352], [0.421, 1.159, 11.352], [-5.119, 5.793, 11.352], [-12.341, 5.793, 11.352], [-17.881, 10.427, 11.352], [-2.793, 6.265, 12.365], [-10.014, 6.258, 12.366], [-15.554, 10.901, 12.359], [-22.777, 10.893, 12.364], [-1.907, 0.698, 12.361], [-7.448, 5.326, 12.368], [-14.666, 5.331, 12.358], [-20.208, 9.962, 12.361], [-2.348, 3.489, 12.475], [-9.573, 3.468, 12.481], [-15.106, 8.128, 12.467], [-22.334, 8.111, 12.474], [-0.1, 2.666, 13.367], [-5.642, 7.293, 13.372], [-12.861, 7.3, 13.365], [-18.403, 11.931, 13.368], [-4.603, 4.299, 13.373], [-11.819, 4.29, 13.365], [-17.36, 8.938, 13.366], [-24.584, 8.929, 13.367], [-3.658, 6.586, 14.754], [-10.884, 6.561, 14.748], [-16.416, 11.234, 14.738], [-23.64, 11.205, 14.737], [0.642, 5.032, 14.742], [-6.596, 5.008, 14.754], [-12.114, 9.662, 14.732], [-19.35, 9.647, 14.742], [-1.928, 4.646, 14.761], [-9.162, 4.623, 14.772], [-14.691, 9.286, 14.751], [-21.914, 9.263, 14.762], [-2.767, 2.34, 14.756], [-8.316, 6.953, 14.776], [-15.525, 6.98, 14.741], [-21.069, 11.593, 14.759], [-4.564, 4.296, 16.084], [-10.092, 8.892, 16.082], [-17.322, 8.946, 16.08], [-22.842, 13.538, 16.07], [-0.13, 2.684, 16.077], [-5.715, 7.313, 16.086], [-12.891, 7.334, 16.079], [-18.461, 11.943, 16.088], [-2.312, 3.564, 17.135], [-7.911, 8.095, 17.224], [-15.095, 8.187, 17.134], [-20.66, 12.713, 17.188], [-1.895, 0.733, 17.104], [-7.476, 5.333, 17.127], [-14.667, 5.378, 17.072], [-20.23, 9.963, 17.108], [-2.77, 6.309, 17.116], [-10.005, 6.258, 17.12], [-15.532, 10.94, 17.087], [-22.762, 10.851, 17.093], [0.448, 1.137, 18.085], [-5.12, 5.805, 18.105], [-12.321, 5.773, 18.065], [-17.879, 10.447, 18.139], [-24.217, 12.715, 18.076], [-6.0, 3.478, 18.098], [-11.515, 8.131, 18.142], [-18.744, 8.133, 18.067], [-17.724, 14.172, 19.778], [-40.158, 18.809, 19.176], [-26.612, 16.534, 19.188], [-22.958, 13.219, 20.01], [-34.792, 20.248, 19.849], [-31.452, 16.374, 19.883], [-20.286, 13.788, 19.268], [-42.406, 18.543, 20.073], [-28.916, 16.27, 19.939], [-25.543, 12.541, 19.969], [-37.635, 19.268, 19.772], [-33.933, 16.042, 19.309], [-18.716, 11.942, 20.037], [-39.273, 21.052, 19.174], [-27.297, 14.184, 19.237], [-22.022, 15.517, 19.903], [-35.626, 17.9, 20.021], [-30.58, 18.742, 19.893], [-21.168, 11.46, 19.567], [-41.66, 20.893, 20.027], [-29.668, 13.947, 20.097], [-24.896, 14.933, 20.05], [-38.622, 17.032, 20.125], [-33.091, 18.371, 19.609], [-20.194, 11.985, 22.092], [-40.616, 21.994, 22.215], [-28.695, 15.093, 22.218], [-23.571, 15.876, 22.143], [-37.212, 18.161, 22.145], [-32.058, 19.007, 22.055], [-22.639, 11.662, 22.083], [-17.58, 12.415, 22.178], [-31.211, 14.779, 22.142], [-26.124, 15.491, 22.207], [-39.753, 17.806, 22.23], [-34.528, 18.614, 22.107], [-19.304, 14.273, 21.732], [-41.424, 19.687, 22.23], [-27.825, 17.382, 22.251], [-24.417, 13.559, 22.207], [-36.308, 20.433, 22.212], [-32.916, 16.691, 21.874], [-21.798, 13.99, 22.123], [-18.458, 10.105, 22.125], [-30.36, 17.091, 22.114], [-27.013, 13.192, 21.926], [-38.904, 20.119, 21.872], [-35.42, 16.308, 22.112], [-20.687, 14.835, 24.338], [-42.798, 20.242, 24.338], [-29.195, 17.924, 24.338], [-25.782, 14.062, 24.338], [-37.703, 21.014, 24.338], [-34.29, 17.152, 24.338], [-19.822, 10.587, 24.338], [-40.251, 20.628, 24.338], [-28.33, 13.676, 24.338], [-23.235, 14.449, 24.338], [-36.838, 16.766, 24.338], [-31.743, 17.538, 24.338], [-21.528, 12.518, 24.338], [-41.957, 22.559, 24.338], [-30.036, 15.607, 24.338], [-24.941, 16.38, 24.338], [-38.544, 18.697, 24.338], [-33.449, 19.469, 24.338], [-18.981, 12.904, 24.338], [-41.092, 18.311, 24.338], [-27.489, 15.994, 24.338], [-24.076, 12.132, 24.338], [-35.997, 19.083, 24.338], [-32.584, 15.221, 24.338], [-17.851, 13.805, 26.483], [-39.962, 19.212, 26.483], [-26.359, 16.895, 26.483], [-22.946, 13.033, 26.483], [-34.867, 19.984, 26.483], [-31.454, 16.122, 26.483], [-20.399, 13.419, 26.483], [-42.51, 18.826, 26.483], [-28.907, 16.508, 26.483], [-25.494, 12.647, 26.483], [-37.415, 19.598, 26.483], [-34.002, 15.736, 26.483], [-18.692, 11.488, 26.483], [-39.121, 21.529, 26.483], [-27.2, 14.578, 26.483], [-22.105, 15.35, 26.483], [-35.708, 17.667, 26.483], [-30.613, 18.439, 26.483], [-21.24, 11.102, 26.483], [-41.669, 21.143, 26.483], [-29.748, 14.191, 26.483], [-24.653, 14.964, 26.483], [-38.256, 17.281, 26.483], [-33.161, 18.053, 26.483]]}, "run_times": ["search of a film's placings with PET-MAD (224 atoms): 289 s on 16 vCPUs (AMD EPYC).", "r²SCAN+rVV10 relaxation of a slab (224 atoms): 799 s on 60 vCPUs (AMD EPYC).", "r²SCAN+rVV10 relaxation of a slab, 4 runs (96 to 128 atoms): 81 to 2,675 s each on 16 vCPUs (AMD EPYC, Intel Xeon)."]}